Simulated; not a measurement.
{"formula": "Ba2P7Br", "space_group": "P2_1/m", "property": "band gap", "method": {"name": "HSE06, without phonons or spin–orbit coupling, but for the values that name the coupling", "program": "dft", "known_error": "In our tests on 150 semiconductors to which it gave 1 to 4 eV, HSE06 missed the measured gap by 0.3 eV on average, and was up to about 1 eV too narrow in ionic ones."}, "notes": ["Coordinates of k are in the reciprocal axes of the conventional cell."], "structure": {"cell": {"a": 6.323, "b": 6.851, "c": 11.892, "beta": 95.88}, "sites": [["Ba", "2e", 0.0666, 0.25, 0.352], ["Ba", "2e", 0.2869, 0.25, 0.9543], ["P", "2e", 0.4921, 0.25, 0.551], ["P", "2e", 0.8313, 0.25, 0.5929], ["P", "2e", 0.8328, 0.25, 0.7767], ["P", "4f", 0.3588, 0.079, 0.687], ["P", "4f", 0.3735, 0.5045, 0.1961], ["Br", "2e", 0.8459, 0.25, 0.0853]], "relaxed_in": "r²SCAN+rVV10", "starting_structure": "a calculated one from the Materials Project"}, "values": {"band_gap_eV": 2.17, "gap_type": "indirect", "valence_top_at": "zone-boundary point k = (0, 0, 0.5)", "conduction_bottom_at": "zone-boundary point k = (0.5, 0.5, 0)", "least_direct_gap_eV": 2.54, "least_direct_gap_at": "Γ", "band_gap_with_spin_orbit_eV": 2.17}, "ground_state": {"method": "r²SCAN+rVV10", "program": "dft", "energy_above_hull_meV_per_atom": 0, "band_gap_eV": 1.71, "magnetic_order": "none"}, "notes_on_the_results": {"notes": ["Spin–orbit coupling doesn't change the gap in r²SCAN on this structure, and so is taken not to change HSE06's."]}, "run_times": {"this_property": ["HSE06 single point with band energies (20 atoms, 24 k-points, bands at 6 k-points): 21 s on 32 vCPUs (AMD EPYC).", "r²SCAN single point (20 atoms, 24 k-points): 21 s on 4 vCPUs (Intel Xeon).", "r²SCAN single point (20 atoms, 80 k-points): 11 s on 16 vCPUs (AMD EPYC).", "r²SCAN single point with band energies, 2 runs (20 atoms, 24 k-points): 10 s (bands at 44 k-points) and 15 s (bands at 75 k-points) on 16 vCPUs (AMD EPYC).", "r²SCAN+SOC single point with band energies (20 atoms, 24 k-points, with a search for the band edges over many further k-points): 30 s on 16 vCPUs (AMD EPYC).", "Together these used 30 vCPU-minutes.", "Of these, the runs added for a study of the band edges with spin–orbit coupling (methods run: r²SCAN, r²SCAN+SOC) used 19 vCPU-minutes.", "A calculation may also rest on runs that weren't added for it."]}}